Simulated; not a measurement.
{"material": "amorphous SiO₂/largely crystalline HfO₂ with an oxide layer of Th, at 3.6×10¹⁴ cations/cm²", "family": "thinner and thicker dipole layers between amorphous silica and largely crystalline hafnia", "design": {"dopant": "Th", "codopant": null, "share": 50, "cations": 4}, "added_cations_1e14_per_cm2": {"Th": 3.63}, "method": "Learned potentials made this structure. NEP89 quenched the two films, and PET-MAD relaxed them, and then, with every mass set to 25 u, melted the middle of the stack at 5000 K, held it at 3200 K for 4.5 ps, cooled it to 1400 K in 9 ps and then to 100 K, and relaxed it. r²SCAN at 500 eV (PAW, Γ point, dipole correction) then relaxed it for up to 12 steps, towards 0.12 eV/Å. Atoms tagged 0 stayed where the potentials put them, and those tagged 2 moved as one body. The undoped stacks' and crystalline oxides' values were calculated beforehand in the DFT code, with the same PAW files. A threshold shift is the vacuum step of a blank, which is the same stack with a layer of HfO₂, less this stack's. The blank's layer has as many cations as this one. What HSE06 adds to the blank is taken from a blank with eight. No cell was tested for whether bonds still join the silica to the hafnia.", "check_against_measurements": "At this dose the method failed its check. With La, Al and Y, mean shifts from the blank were 0.165 V off, where predicting no shift gives 0.166, though the three came out in the measured order. From the stack with no layer, which wasn't the check's zero, they were 0.05 V off. The measured values were interpolated or scaled from other doses, and the other elements and quantities are unchecked at this one. No measured shift was compared for Th.", "limits": "There is no silicon channel, gate metal or fixed charge, and the layer was put at the interface by hand. The potentials have no explicit long-range electrostatics. PET-MAD's energies favour large dipoles more than r²SCAN's do, so it probably exaggerates differences between layers. The slab's free faces can set its gap. The melt's height is fixed by an assumed volume for each oxide, which the added thickness mostly repeats.", "note": "This is one small glass. Its step scatters from glass to glass by 0.6 to 1.2 V, depending on the layer, so only the mean of many is a prediction. A state's shares are as the DFT code divides it among the atoms, and another division would give other shares.", "zero_of_the_shifts": "The blank only adds HfO₂ to HfO₂, which should shift nothing, yet its vacuum step lies 0.21 ± 0.05 V from that of the stack with no layer, for an unknown cause. So the zero of these shifts is unsure by about that much, and those from the blank were mostly more negative than the measured ones.", "threshold_shift_of_all_cells_V": {"mean": -0.391, "standard_error": 0.071, "cells": 128, "mean_from_the_stack_with_no_layer": -0.178}, "r2SCAN": {"vacuum_step_hafnia_less_silica_eV": -1.606, "slab_gap_eV": 4.316, "highest_filled_state_shares": {"Si": 0.01, "O": 0.91, "Hf": 0.03, "Th": 0.06}, "lowest_empty_state_shares": {"Si": 0.0, "O": 0.4, "Hf": 0.58, "Th": 0.02}, "threshold_shift_V": -0.333, "largest_force_left_eV_per_angstrom": 0.109, "dopants": {"Th": {"effective_coordination_number": 4.88, "oxygen_bond_angstrom": 2.288, "share_of_its_oxygens_on_Si": 0.18, "share_of_its_oxygens_on_Hf": 0.82}}, "Si_O_Si_bridges": 44, "oxygens_on_one_Si": 8, "O_O_bonds": 0}, "structure_from_the_learned_potentials": {"cell_angstrom": [10.5, 10.5, 28.0], "elements": "Si O O Si O O O O O O O O O O Si O O O O Si O Si O Si O O O Si O O Si O Si Si O O O O O Si O O Si Si Si Si Si O O O O O O Si Si O O O Si Si Si Si O O O O O O Si Si O O O O O Hf O O Hf Hf O O O Hf Hf O Hf O Hf O O Hf O O O O O O O O O O Hf Hf O Hf O Hf Hf Hf O O Hf O O O O O O O O Hf O O O O O O Hf O O Hf O Hf Hf O Hf O Hf Hf Hf O O O O O Th Th O O O O O Th Th O", "tags": "011000001100101101111111010100100110011011101011111001101100001100000110122221121212221222111222221221211121111121112211121121211222111122212122111111111111", "positions_angstrom": [[5.218, 5.362, 7.884], [0.654, 5.997, 11.805], [8.758, 3.624, 9.295], [4.324, 3.213, 5.995], [1.137, 1.319, 5.811], [6.629, 0.207, 6.013], [0.399, 10.289, 7.965], [4.559, 6.758, 7.325], [2.72, 3.992, 12.923], [9.509, 2.412, 15.084], [2.836, 3.386, 5.353], [2.194, 7.564, 6.541], [0.752, 7.995, 9.83], [7.838, 1.337, 8.131], [1.617, 3.331, 9.234], [9.297, 6.135, 9.959], [4.456, 1.588, 6.124], [9.131, 9.353, 9.752], [6.38, 7.136, 11.532], [10.393, 1.478, 11.068], [5.426, 5.551, 9.468], [4.312, 9.883, 9.322], [3.319, 0.248, 10.256], [6.366, 3.0, 11.68], [0.028, 6.51, 5.393], [8.9, 1.286, 10.48], [10.154, 7.907, 7.546], [10.39, 7.015, 10.84], [5.563, 3.87, 5.119], [4.366, 4.037, 7.418], [3.238, 2.921, 11.779], [4.326, 9.26, 6.172], [7.028, 4.199, 5.821], [9.692, 4.914, 8.984], [9.507, 7.937, 11.856], [3.38, 8.829, 8.537], [7.637, 2.713, 6.029], [5.194, 9.056, 10.361], [4.815, 2.741, 12.015], [1.472, 2.885, 6.09], [4.248, 5.733, 11.812], [9.431, 10.411, 12.565], [5.981, 8.698, 11.718], [0.607, 7.782, 6.223], [3.621, 5.348, 13.257], [0.201, 0.11, 6.344], [8.899, 9.375, 11.411], [6.637, 4.598, 11.608], [0.627, 2.285, 9.887], [7.223, 9.648, 19.196], [7.339, 2.432, 12.817], [1.792, 2.91, 7.681], [9.182, 0.542, 6.032], [5.678, 5.774, 11.055], [8.036, 2.182, 9.469], [9.522, 5.233, 7.442], [6.61, 2.391, 10.197], [2.908, 3.383, 10.242], [10.381, 8.952, 8.778], [7.81, 1.194, 6.529], [5.103, 0.162, 6.565], [3.623, 8.076, 7.112], [0.794, 4.721, 9.235], [10.25, 2.391, 12.399], [5.194, 0.178, 8.173], [0.514, 9.245, 5.508], [6.644, 5.122, 7.116], [0.252, 3.848, 5.616], [9.777, 5.136, 5.855], [2.322, 0.12, 11.54], [2.533, 1.559, 12.271], [8.309, 4.967, 5.133], [10.24, 2.089, 18.192], [5.463, 8.494, 21.056], [5.464, 5.775, 20.872], [1.966, 7.029, 22.454], [1.965, 5.776, 20.872], [8.252, 5.304, 14.049], [8.855, 5.604, 18.621], [5.461, 1.774, 22.445], [9.247, 7.492, 17.906], [3.711, 0.481, 22.81], [1.673, 7.486, 17.929], [7.212, 9.612, 21.342], [0.213, 4.367, 21.359], [1.96, 3.249, 21.063], [2.24, 8.332, 14.235], [7.21, 2.921, 22.879], [8.96, 1.774, 22.448], [8.963, 3.252, 21.067], [7.279, 0.181, 14.777], [3.494, 8.604, 17.591], [7.149, 1.664, 18.454], [7.212, 8.176, 22.876], [1.956, 0.525, 20.858], [8.967, 5.78, 20.878], [8.96, 0.527, 20.859], [1.965, 8.496, 21.055], [0.217, 4.917, 19.169], [0.21, 2.92, 22.881], [5.461, 0.523, 20.858], [3.72, 8.634, 15.537], [3.713, 4.364, 21.352], [0.224, 8.794, 17.251], [8.948, 4.664, 16.908], [5.453, 5.303, 18.678], [3.714, 8.177, 22.874], [2.117, 5.63, 18.657], [5.532, 0.602, 18.711], [0.098, 3.412, 16.449], [5.516, 9.635, 17.212], [3.699, 4.448, 19.294], [5.464, 7.028, 22.454], [4.563, 1.099, 15.152], [6.899, 6.589, 17.839], [1.738, 2.049, 16.387], [7.21, 0.479, 22.815], [3.716, 5.732, 22.827], [2.451, 9.433, 12.61], [7.322, 9.558, 11.646], [3.753, 9.843, 19.198], [3.714, 9.612, 21.338], [4.726, 4.945, 14.39], [0.688, 4.569, 14.948], [7.214, 5.733, 22.832], [2.028, 4.415, 17.159], [8.964, 8.498, 21.064], [0.14, 9.966, 19.14], [8.876, 0.727, 18.716], [5.463, 3.248, 21.06], [0.221, 5.733, 22.835], [1.96, 1.774, 22.446], [7.248, 4.535, 19.305], [5.527, 9.844, 14.952], [7.418, 8.535, 17.416], [1.962, 9.932, 17.201], [0.215, 9.614, 21.34], [0.208, 0.479, 22.815], [8.966, 7.031, 22.46], [8.574, 1.243, 13.784], [7.212, 4.366, 21.357], [0.622, 8.439, 15.323], [3.711, 2.922, 22.876], [0.218, 8.177, 22.874], [0.798, 0.117, 11.007], [5.458, 4.348, 16.919], [3.733, 2.956, 15.929], [6.774, 5.654, 15.443], [6.749, 7.971, 15.579], [2.65, 6.499, 13.796], [4.093, 6.804, 18.256], [4.096, 1.816, 17.989], [8.929, 9.939, 17.103], [10.15, 4.553, 13.167], [1.888, 1.174, 18.537], [5.251, 9.036, 13.117]]}, "structure_after_r2SCAN": {"cell_angstrom": [10.5, 10.5, 28.0], "elements": "Si O O Si O O O O O O O O O O Si O O O O Si O Si O Si O O O Si O O Si O Si Si O O O O O Si O O Si Si Si Si Si O O O O O O Si Si O O O Si Si Si Si O O O O O O Si Si O O O O O Hf O O Hf Hf O O O Hf Hf O Hf O Hf O O Hf O O O O O O O O O O Hf Hf O Hf O Hf Hf Hf O O Hf O O O O O O O O Hf O O O O O O Hf O O Hf O Hf Hf O Hf O Hf Hf Hf O O O O O Th Th O O O O O Th Th O", "tags": "011000001100101101111111010100100110011011101011111001101100001100000110122221121212221222111222221221211121111121112211121121211222111122212122111111111111", "positions_angstrom": [[5.218, 5.362, 7.884], [0.825, 6.092, 11.764], [8.806, 3.637, 9.297], [4.324, 3.213, 5.995], [1.137, 1.319, 5.811], [6.629, 0.207, 6.013], [0.399, 10.289, 7.965], [4.559, 6.758, 7.325], [2.779, 4.038, 12.816], [9.619, 2.349, 15.072], [2.836, 3.386, 5.353], [2.194, 7.564, 6.541], [0.791, 8.031, 9.807], [7.838, 1.337, 8.131], [1.651, 3.362, 9.221], [9.367, 6.128, 9.99], [4.456, 1.588, 6.124], [9.122, 9.333, 9.732], [6.516, 7.135, 11.447], [10.429, 1.445, 11.065], [5.474, 5.534, 9.452], [4.35, 9.862, 9.306], [3.435, 0.29, 10.249], [6.411, 2.999, 11.675], [0.028, 6.51, 5.393], [8.956, 1.28, 10.426], [10.154, 7.907, 7.546], [10.465, 7.048, 10.826], [5.563, 3.87, 5.119], [4.366, 4.037, 7.418], [3.292, 2.937, 11.7], [4.326, 9.26, 6.172], [7.028, 4.199, 5.821], [9.738, 4.926, 8.98], [9.552, 7.941, 11.84], [3.38, 8.829, 8.537], [7.637, 2.713, 6.029], [5.27, 9.012, 10.29], [4.854, 2.726, 11.978], [1.472, 2.885, 6.09], [4.318, 5.821, 11.754], [9.543, 10.443, 12.458], [6.049, 8.68, 11.652], [0.607, 7.782, 6.223], [3.71, 5.365, 13.177], [0.201, 0.11, 6.344], [8.933, 9.368, 11.386], [6.67, 4.596, 11.605], [0.661, 2.391, 9.979], [7.384, 9.604, 19.045], [7.356, 2.418, 12.827], [1.792, 2.91, 7.681], [9.182, 0.542, 6.032], [5.759, 5.788, 11.018], [8.078, 2.193, 9.452], [9.522, 5.233, 7.442], [6.662, 2.402, 10.193], [2.987, 3.411, 10.167], [10.381, 8.952, 8.778], [7.81, 1.194, 6.529], [5.103, 0.162, 6.565], [3.623, 8.076, 7.112], [0.851, 4.767, 9.194], [10.264, 2.354, 12.402], [5.194, 0.178, 8.173], [0.514, 9.245, 5.508], [6.644, 5.122, 7.116], [0.252, 3.848, 5.616], [9.777, 5.136, 5.855], [2.382, 0.159, 11.475], [2.532, 1.61, 12.204], [8.309, 4.967, 5.133], [10.417, 2.043, 18.108], [5.628, 8.451, 20.898], [5.629, 5.732, 20.713], [2.131, 6.986, 22.295], [2.13, 5.733, 20.713], [8.466, 5.302, 13.923], [9.013, 5.576, 18.476], [5.626, 1.731, 22.287], [9.408, 7.447, 17.74], [3.876, 0.438, 22.651], [1.837, 7.44, 17.778], [7.377, 9.569, 21.184], [0.378, 4.324, 21.201], [2.125, 3.206, 20.905], [2.378, 8.34, 14.128], [7.375, 2.878, 22.721], [9.125, 1.731, 22.289], [9.128, 3.209, 20.908], [7.416, 0.132, 14.683], [3.648, 8.557, 17.458], [7.314, 1.617, 18.311], [7.377, 8.133, 22.717], [2.121, 0.482, 20.7], [9.132, 5.737, 20.72], [9.125, 0.484, 20.7], [2.13, 8.453, 20.897], [0.383, 4.873, 19.009], [0.376, 2.878, 22.722], [5.626, 0.48, 20.699], [3.858, 8.608, 15.425], [3.878, 4.321, 21.194], [0.387, 8.748, 17.116], [9.112, 4.636, 16.778], [5.616, 5.269, 18.529], [3.88, 8.134, 22.716], [2.294, 5.597, 18.512], [5.696, 0.563, 18.553], [0.248, 3.363, 16.354], [5.676, 9.602, 17.064], [3.872, 4.404, 19.148], [5.629, 6.985, 22.296], [4.703, 1.069, 15.017], [7.061, 6.566, 17.709], [1.898, 2.006, 16.277], [7.375, 0.436, 22.656], [3.881, 5.689, 22.668], [2.526, 9.481, 12.54], [7.368, 9.582, 11.654], [3.921, 9.801, 19.052], [3.879, 9.569, 21.18], [4.844, 4.908, 14.249], [0.869, 4.483, 14.863], [7.379, 5.69, 22.674], [2.239, 4.368, 17.036], [9.129, 8.456, 20.906], [0.307, 9.927, 18.995], [9.035, 0.676, 18.562], [5.628, 3.205, 20.902], [0.386, 5.69, 22.677], [2.125, 1.731, 22.288], [7.41, 4.497, 19.148], [5.65, 9.827, 14.844], [7.589, 8.504, 17.261], [2.123, 9.884, 17.068], [0.38, 9.571, 21.182], [0.373, 0.436, 22.657], [9.131, 6.988, 22.302], [8.68, 1.257, 13.724], [7.378, 4.323, 21.199], [0.755, 8.428, 15.184], [3.876, 2.879, 22.717], [0.383, 8.134, 22.716], [0.886, 0.128, 10.876], [5.612, 4.334, 16.759], [3.873, 2.952, 15.808], [6.951, 5.632, 15.302], [6.918, 7.934, 15.445], [2.749, 6.484, 13.786], [4.244, 6.758, 18.121], [4.249, 1.77, 17.85], [9.103, 9.901, 16.955], [10.354, 4.558, 13.064], [2.058, 1.125, 18.405], [5.281, 8.972, 13.036]]}, "run_times": ["melt and quench of 2 cells with the learned potential PET-MAD, 64 runs (156 atoms): 2,173 to 4,870 s each on 4 vCPUs (AMD EPYC, Intel Xeon).", "r²SCAN relaxation, 128 runs (156 atoms): 116 to 802 s each on 16 vCPUs (AMD EPYC, Intel Xeon).", "HSE06 single point, 4 runs (156 atoms): 356 to 681 s each on 16 vCPUs (AMD EPYC, Intel Xeon)."]}